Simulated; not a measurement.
{"formula": "HfTi2SnC", "space_group": "P4/mmm", "property": "Bader charges", "method": {"name": "r²SCAN, with Bader's analysis of the density", "program": "our DFT code", "known_error": "In our tests on over 100 crystals, our DFT code's and VASP's mean charges of an element differed by 0.01 e in the median, and by about 0.3 e at most, in perchlorates, where our DFT code's match a calculation with all the electrons."}, "notes": ["A Bader charge is not an oxidation state: in a salt it's usually smaller, and in an alloy it also counts how the atoms share the space.", "Our own script averages the atoms' charges, and gives any maximum of the density on a bond between two like atoms of a non-metal or metalloid to those atoms.", "Electrons between the atoms, as in an electride, count as an atom's unless the density has a maximum there.", "The values leave out spin–orbit coupling."], "caution": "The crystal's structure or ground state is in some doubt; see the notes after the results.", "structure": {"cell": {"a": 4.219, "c": 4.568}, "sites": [["Hf", "1a", 0, 0, 0], ["Ti", "2e", 0, 0.5, 0.5], ["Sn", "1c", 0.5, 0.5, 0], ["C", "1b", 0, 0, 0.5]], "relaxed_in": "r²SCAN", "starting_structure": "a calculated one from the Alexandria database"}, "values": {"mean_charges_e": {"Hf": 1.39, "Ti": 1.24, "Sn": -1.57, "C": -2.3}, "mean_basin_volumes_Å3": {"Hf": 14.8, "Ti": 11.5, "Sn": 29.4, "C": 14.0}}, "ground_state": {"method": "r²SCAN", "program": "our DFT code", "energy_above_hull_meV_per_atom": 92, "magnetic_order": "antiferromagnetic"}, "notes_on_the_results": {"notes": ["The remaining notes are on the crystal's structure and ground state.", "Only some starts reach its moments, and DFT often gives such a metal moments that the real one lacks, so this one's may not be real."]}, "run_times": {"this_property": ["Our DFT code, r²SCAN single point with Bader charges (10 atoms, 588 k-points, spin-polarised): 70 s on 16 vCPUs (Intel Xeon)."]}}